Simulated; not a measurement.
{"series": "On fluorides and fluorinated surfaces, In(CH₃)₃ hands one CH₃ to a metal atom, and leaves with one of the surface's halogen atoms", "what_changes": "the surface", "about": "These values are gathered from the members' own records, and the series may have further members that aren't given here. A pair of members is compared in the methods that have both. The methods disagree on it if two put it in opposite orders, each by more than any stated margin, and it's otherwise too close to tell if one is within that margin. Signs are counted likewise. A percentage is null where the mean size is within the margin. Agreement between methods doesn't show that they're right.", "quantities": [{"quantity": "the barrier from the lowest earlier minimum on the surface to the saddle, in eV", "methods_and_checks": [{"for": ["GaF₃(01-12) at its fivefold site", "HfF₄(100)", "LaF₃(0001)", "LiF(100)", "MgF₂(110)", "ScF₃(100) at its fivefold site", "amorphous AlOF", "amorphous Al₂O₃ with 7.2 F per nm²", "amorphous HfF₄", "amorphous HfO₂ with 6.7 F per nm²", "fluorinated bixbyite In₂O₃(111), with 3.4 F per nm²", "fluorinated monoclinic HfO₂(-111), with 18.3 F per nm²", "fluorinated monoclinic ZrO₂(-111), with 18.0 F per nm²", "fluorinated wurtzite ZnO(10-10), with 11.9 F per nm²", "fluorinated α-Al₂O₃(0001), with 10.2 F per nm²", "fluorinated α-Al₂O₃(0001), with 15.3 F per nm²", "α-AlF₃(01-12) at its fivefold site", "α-AlF₃(01-12) at its sixfold site", "α-AlF₃(01-12) with one added AlF₃ unit", "α-cristobalite SiO₂(101) with 4.9 F per nm²", "β-ZrF₄(-111)", "β-ZrF₄(100)"], "about": "A model of a step in thermal atomic layer etching. Materials and reagents are varied systematically, so this pair needn't be a known or workable etch. A star marks what is bound to the surface. Each gas is the one written molecule, though some would condense or form dimers, as those of Al and Ga do strongly. Plane-wave PAW DFT on slabs in the DFT code, with no zero-point terms. A learned potential proposed the structures, r²SCAN+rVV10 converged them, and any other method is a single point on those. This sort missed our check against the temperatures at which chlorosilanes begin to exchange Cl for F on fluoride powders, which tests only an order. Over 14 cases, the path's highest point over the free reagent in r²SCAN+rVV10 put 16 of 22 like pairs (73%) in the measured order, where the mark was 75% and chance gives 50%. No other reagent or sort of surface was tested. Si(CH₃)₄, which doesn't react, lay above SiCl₄ on 5 of the 5 fluorides that have both values, where the mark was 5 of 6. No single step's measured barrier was found. RPBE has no dispersion term, so can put a state that dispersion binds, as it does a large adsorbed molecule, far too high. The methods' agreement is therefore also counted without it. A search with twice the effort and another seed led DFT to a highest saddle or a product over 0.1 eV lower in 8 of 28 repeated cases (by up to 1.19 eV), and to another sort of outcome in 3. On bare oxides alone, it found a lower one in 4 of 7. "}, {"for": ["amorphous SiO₂ with 4.1 F per nm²", "β-Si₃N₄(0001) with 6.0 F and 6.0 NH per nm²"], "about": "A model of a step in thermal atomic layer etching. Materials and reagents are varied systematically, so this pair needn't be a known or workable etch. A star marks what is bound to the surface. Each gas is the one written molecule, though some would condense or form dimers, as those of Al and Ga do strongly. Plane-wave PAW DFT on slabs in the DFT code, with no zero-point terms. A learned potential proposed the structures, r²SCAN+rVV10 converged them, and any other method is a single point on those. This sort missed our check against the temperatures at which chlorosilanes begin to exchange Cl for F on fluoride powders, which tests only an order. Over 14 cases, the path's highest point over the free reagent in r²SCAN+rVV10 put 16 of 22 like pairs (73%) in the measured order, where the mark was 75% and chance gives 50%. No other reagent or sort of surface was tested. Si(CH₃)₄, which doesn't react, lay above SiCl₄ on 5 of the 5 fluorides that have both values, where the mark was 5 of 6. No single step's measured barrier was found. RPBE has no dispersion term, so can put a state that dispersion binds, as it does a large adsorbed molecule, far too high. The methods' agreement is therefore also counted without it. A value “on a cluster” is a hybrid's on the slab, corrected to the named method on a cluster that is cut from it, and so isn't independent of that hybrid's. A search with twice the effort and another seed led DFT to a highest saddle or a product over 0.1 eV lower in 8 of 28 repeated cases (by up to 1.19 eV), and to another sort of outcome in 3. On bare oxides alone, it found a lower one in 4 of 7. "}], "members": [{"member": "GaF₃(01-12) at its fivefold site", "note": "F* + In(CH₃)₃ → CH₃* + InF(CH₃)₂. In goes to a terminal F that isn't bonded to that Ga atom. A path with no barrier was found."}, {"member": "HfF₄(100)", "note": "F* + In(CH₃)₃ → CH₃* + InF(CH₃)₂. In goes to a terminal F of the same Hf atom. The In–F bond is already made at the path's start, and its forming may have a barrier. In r²SCAN+rVV10 this path's own products lie 2.3 eV above the saddle. Its own record lists a doubt. Its saddle is very loose, or another motion's.", "r²SCAN+rVV10": 0.05, "HSE06-D3(BJ)": 0.02, "rev-vdW-DF2": 0.04, "RPBE": -0.02, "ωB97M-V": 0.02}, {"member": "LaF₃(0001)", "note": "F* + In(CH₃)₃ → CH₃* + InF(CH₃)₂. In goes to a bridging F of the same La atom. The path rises with no saddle."}, {"member": "LiF(100)", "note": "F* + In(CH₃)₃ → CH₃* + InF(CH₃)₂. In goes to a bridging F that isn't bonded to that Li atom. Once the gas had left, the ligand moved to another atom. The path rises with no saddle."}, {"member": "MgF₂(110)", "note": "F* + In(CH₃)₃ → CH₃* + InF(CH₃)₂. In goes to a bridging F that isn't bonded to that Mg atom. Once the gas had left, the ligand moved to another atom. The path rises with no saddle."}, {"member": "ScF₃(100) at its fivefold site", "note": "F* + In(CH₃)₃ → CH₃* + InF(CH₃)₂. In goes to a terminal F that isn't bonded to that Sc atom. The path rises with no saddle."}, {"member": "amorphous AlOF", "note": "F* + In(CH₃)₃ → CH₃* + InF(CH₃)₂. In goes to a terminal F that isn't bonded to that Al atom. The path rises with no saddle."}, {"member": "amorphous Al₂O₃ with 7.2 F per nm²", "note": "No reliable value was found."}, {"member": "amorphous HfF₄", "note": "F* + In(CH₃)₃ → CH₃* + InF(CH₃)₂. In goes to a terminal F of the same Hf atom. A path with no barrier was found."}, {"member": "amorphous HfO₂ with 6.7 F per nm²", "note": "F* + In(CH₃)₃ → CH₃* + InF(CH₃)₂. In goes to a bridging F that isn't bonded to that Hf atom. The In–F bond is already made at the path's start, and its forming may have a barrier. In r²SCAN+rVV10 this path's own products lie 1.6 eV above the saddle. No path was converged up to one of its minima, so a higher saddle may lie there. Once the gas had left, the ligand moved to another atom. The whole face can rebuild to a lower form. Its starting surface lies 0.2 eV above its lowest form. Its own record lists a doubt. It counts from the gas bound at another site. ", "r²SCAN+rVV10": 0.95, "HSE06-D3(BJ)": 1.07, "rev-vdW-DF2": 0.82, "RPBE": 0.42, "ωB97M-V": 0.99}, {"member": "amorphous SiO₂ with 4.1 F per nm²", "note": "F* + In(CH₃)₃ → CH₃* + InF(CH₃)₂. In goes to a terminal F of the same Si atom. It's on the prepared surface, which can rebuild to a lower form. Its own record lists a doubt.", "r²SCAN+rVV10": 1.29, "CCSD(T) on a cluster": 1.48, "HSE06-D3(BJ)": 1.43, "rev-vdW-DF2": 1.26, "RPBE": 1.18, "ωB97M-V": 1.37}, {"member": "fluorinated bixbyite In₂O₃(111), with 3.4 F per nm²", "note": "F* + In(CH₃)₃ → CH₃* + InF(CH₃)₂. In goes to a bridging F of the same In atom. The In–F bond is already made at the path's start, and its forming may have a barrier. The barrier counts from a state in which one of the gas's ligands is also bonded to another metal atom than the reacting one, and so includes its release from there. In r²SCAN+rVV10 this path's own products lie 1.0 eV above the saddle. No path was converged up to one of its minima, so a higher saddle may lie there. Its own record lists a doubt. It counts from the gas bound at another site.", "r²SCAN+rVV10": 0.99, "HSE06-D3(BJ)": 1.0, "rev-vdW-DF2": 0.87, "RPBE": 0.74}, {"member": "fluorinated monoclinic HfO₂(-111), with 18.3 F per nm²", "note": "F* + In(CH₃)₃ → CH₃* + InF(CH₃)₂. In goes to a terminal F of the same Hf atom. Another pose relaxed to a reacted state, so there may be an easier way. In r²SCAN+rVV10 this path's own products lie 1.2 eV above the saddle. In r²SCAN+rVV10 another proposed path, which wasn't followed, has a saddle 0.6 eV lower. It's on the prepared surface, which can rebuild to a lower form. Its own record lists a doubt.", "r²SCAN+rVV10": 0.47, "HSE06-D3(BJ)": 0.53, "rev-vdW-DF2": 0.51, "RPBE": 0.77, "ωB97M-V": 0.54}, {"member": "fluorinated monoclinic ZrO₂(-111), with 18.0 F per nm²", "note": "F* + In(CH₃)₃ → CH₃* + InF(CH₃)₂. In goes to a terminal F of the same Zr atom. In r²SCAN+rVV10 this path's own products lie 1.2 eV above the saddle. It's on the prepared surface, which can rebuild to a lower form. Its own record lists a doubt.", "r²SCAN+rVV10": 0.42, "HSE06-D3(BJ)": 0.47, "rev-vdW-DF2": 0.44, "RPBE": 0.68}, {"member": "fluorinated wurtzite ZnO(10-10), with 11.9 F per nm²", "note": "No reliable value was found."}, {"member": "fluorinated α-Al₂O₃(0001), with 10.2 F per nm²", "note": "F* + In(CH₃)₃ → CH₃* + InF(CH₃)₂. In goes to a terminal F of the same Al atom. It's on the prepared surface, which can rebuild to a lower form. No saddle was found on its path, and the barrier is unknown."}, {"member": "fluorinated α-Al₂O₃(0001), with 15.3 F per nm²", "note": "F* + In(CH₃)₃ → CH₃* + InF(CH₃)₂. In goes to a bridging F of the same Al atom. In r²SCAN+rVV10 this path's own products lie 0.7 eV above the saddle. Its own record lists a doubt.", "r²SCAN+rVV10": 1.34, "HSE06-D3(BJ)": 1.47, "rev-vdW-DF2": 1.37, "RPBE": 1.78, "ωB97M-V": 1.35}, {"member": "α-AlF₃(01-12) at its fivefold site", "note": "F* + In(CH₃)₃ → CH₃* + InF(CH₃)₂. In goes to a terminal F that isn't bonded to that Al atom. In r²SCAN+rVV10 this path's own products lie 2.9 eV above the saddle.", "r²SCAN+rVV10": 0.47, "HSE06-D3(BJ)": 0.55, "rev-vdW-DF2": 0.57, "RPBE": 0.83, "ωB97M-V": 0.46}, {"member": "α-AlF₃(01-12) at its sixfold site", "note": "No reliable value was found."}, {"member": "α-AlF₃(01-12) with one added AlF₃ unit", "note": "F* + In(CH₃)₃ → CH₃* + InF(CH₃)₂. In goes to a terminal F of the same Al atom. The barrier counts from a state in which one of the gas's ligands is also bonded to another metal atom than the reacting one, and so includes its release from there. In r²SCAN+rVV10 this path's own products lie 0.6 eV above the saddle. No path was converged up to one of its minima, so a higher saddle may lie there. Only a part of the step has a saddle."}, {"member": "α-cristobalite SiO₂(101) with 4.9 F per nm²", "note": "F* + In(CH₃)₃ → CH₃* + InF(CH₃)₂. In goes to a terminal F of the same Si atom.", "r²SCAN+rVV10": 0.86, "HSE06-D3(BJ)": 0.92, "rev-vdW-DF2": 0.85, "RPBE": 1.21, "ωB97M-V": 0.91}, {"member": "β-Si₃N₄(0001) with 6.0 F and 6.0 NH per nm²", "note": "F* + In(CH₃)₃ → CH₃* + InF(CH₃)₂. In goes to a terminal F of the same Si atom. The In–F bond is already made at the path's start, and its forming may have a barrier. Its own record lists a doubt.", "r²SCAN+rVV10": 1.76, "CCSD(T) on a cluster": 1.88, "HSE06-D3(BJ)": 1.87, "rev-vdW-DF2": 1.76, "RPBE": 2.25, "ωB97M-V": 1.83}, {"member": "β-ZrF₄(-111)", "note": "F* + In(CH₃)₃ → CH₃* + InF(CH₃)₂. In goes to a bridging F of the same Zr atom. In r²SCAN+rVV10 this path's own products lie 1.5 eV above the saddle. No path was converged up to one of its minima, so a higher saddle may lie there. Its path's highest saddle is another motion's."}, {"member": "β-ZrF₄(100)", "note": "F* + In(CH₃)₃ → CH₃* + InF(CH₃)₂. In goes to a terminal F of the same Zr atom. The In–F bond is already made at the path's start, and its forming may have a barrier. In r²SCAN+rVV10 this path's own products lie 2.2 eV above the saddle. Its own record lists a doubt. Its saddle is very loose, or another motion's.", "r²SCAN+rVV10": 0.05, "HSE06-D3(BJ)": 0.03, "rev-vdW-DF2": 0.05, "RPBE": 0.0, "ωB97M-V": 0.03}], "agreement": {"margin": 0.03, "all methods but RPBE and CCSD(T) on a cluster": {"on_each_member's_sign": {"agree": 9, "disagree": 0, "too_close_to_tell": 2}, "on_each_pair's_order": {"agree": 49, "disagree": 2, "too_close_to_tell": 4}}, "all methods": {"on_each_member's_sign": {"agree": 9, "disagree": 0, "too_close_to_tell": 2}, "on_each_pair's_order": {"agree": 43, "disagree": 8, "too_close_to_tell": 4}}, "HSE06-D3(BJ) against r²SCAN+rVV10": {"on_each_member's_sign": {"agree": 9, "disagree": 0, "too_close_to_tell": 2}, "on_each_pair's_order": {"agree": 52, "disagree": 1, "too_close_to_tell": 2}, "mean_difference": 0.0645, "mean_absolute_difference_as_percent_of_the_mean_size": 9.4, "mean_absolute_difference_in_changes_between_members_as_percent_of_their_mean_size": 10.8}, "rev-vdW-DF2 against r²SCAN+rVV10": {"on_each_member's_sign": {"agree": 11, "disagree": 0}, "on_each_pair's_order": {"agree": 51, "disagree": 0, "too_close_to_tell": 4}, "mean_difference": -0.01, "mean_absolute_difference_as_percent_of_the_mean_size": 5.7, "mean_absolute_difference_in_changes_between_members_as_percent_of_their_mean_size": 11.4}, "ωB97M-V against r²SCAN+rVV10": {"on_each_member's_sign": {"agree": 7, "disagree": 0, "too_close_to_tell": 2}, "on_each_pair's_order": {"agree": 33, "disagree": 0, "too_close_to_tell": 3}, "mean_difference": 0.0289, "mean_absolute_difference_as_percent_of_the_mean_size": 5.2, "mean_absolute_difference_in_changes_between_members_as_percent_of_their_mean_size": 7.1}, "RPBE against r²SCAN+rVV10": {"on_each_member's_sign": {"agree": 9, "disagree": 0, "too_close_to_tell": 2}, "on_each_pair's_order": {"agree": 45, "disagree": 6, "too_close_to_tell": 4}, "mean_difference": 0.108, "mean_absolute_difference_as_percent_of_the_mean_size": 37.1, "mean_absolute_difference_in_changes_between_members_as_percent_of_their_mean_size": 58.6}, "CCSD(T) on a cluster against r²SCAN+rVV10": {"on_each_member's_sign": {"agree": 2, "disagree": 0}, "on_each_pair's_order": {"agree": 1, "disagree": 0}, "mean_difference": 0.155, "mean_absolute_difference_as_percent_of_the_mean_size": 10.2, "mean_absolute_difference_in_changes_between_members_as_percent_of_their_mean_size": 14.9}}}, {"quantity": "the largest rise on the whole way from the reactants to the products, any desorption included, in eV", "methods_and_checks": [{"for": ["GaF₃(01-12) at its fivefold site", "HfF₄(100)", "LaF₃(0001)", "LiF(100)", "MgF₂(110)", "ScF₃(100) at its fivefold site", "amorphous AlOF", "amorphous Al₂O₃ with 7.2 F per nm²", "amorphous HfF₄", "amorphous HfO₂ with 6.7 F per nm²", "fluorinated bixbyite In₂O₃(111), with 3.4 F per nm²", "fluorinated monoclinic HfO₂(-111), with 18.3 F per nm²", "fluorinated monoclinic ZrO₂(-111), with 18.0 F per nm²", "fluorinated wurtzite ZnO(10-10), with 11.9 F per nm²", "fluorinated α-Al₂O₃(0001), with 10.2 F per nm²", "fluorinated α-Al₂O₃(0001), with 15.3 F per nm²", "α-AlF₃(01-12) at its fivefold site", "α-AlF₃(01-12) at its sixfold site", "α-AlF₃(01-12) with one added AlF₃ unit", "α-cristobalite SiO₂(101) with 4.9 F per nm²", "β-ZrF₄(-111)", "β-ZrF₄(100)"], "about": "A model of a step in thermal atomic layer etching. Materials and reagents are varied systematically, so this pair needn't be a known or workable etch. A star marks what is bound to the surface. Each gas is the one written molecule, though some would condense or form dimers, as those of Al and Ga do strongly. Plane-wave PAW DFT on slabs in the DFT code, with no zero-point terms. A learned potential proposed the structures, r²SCAN+rVV10 converged them, and any other method is a single point on those. This sort missed our check against the temperatures at which chlorosilanes begin to exchange Cl for F on fluoride powders, which tests only an order. Over 14 cases, the path's highest point over the free reagent in r²SCAN+rVV10 put 16 of 22 like pairs (73%) in the measured order, where the mark was 75% and chance gives 50%. No other reagent or sort of surface was tested. Si(CH₃)₄, which doesn't react, lay above SiCl₄ on 5 of the 5 fluorides that have both values, where the mark was 5 of 6. No single step's measured barrier was found. RPBE has no dispersion term, so can put a state that dispersion binds, as it does a large adsorbed molecule, far too high. The methods' agreement is therefore also counted without it. A search with twice the effort and another seed led DFT to a highest saddle or a product over 0.1 eV lower in 8 of 28 repeated cases (by up to 1.19 eV), and to another sort of outcome in 3. On bare oxides alone, it found a lower one in 4 of 7. "}, {"for": ["amorphous SiO₂ with 4.1 F per nm²", "β-Si₃N₄(0001) with 6.0 F and 6.0 NH per nm²"], "about": "A model of a step in thermal atomic layer etching. Materials and reagents are varied systematically, so this pair needn't be a known or workable etch. A star marks what is bound to the surface. Each gas is the one written molecule, though some would condense or form dimers, as those of Al and Ga do strongly. Plane-wave PAW DFT on slabs in the DFT code, with no zero-point terms. A learned potential proposed the structures, r²SCAN+rVV10 converged them, and any other method is a single point on those. This sort missed our check against the temperatures at which chlorosilanes begin to exchange Cl for F on fluoride powders, which tests only an order. Over 14 cases, the path's highest point over the free reagent in r²SCAN+rVV10 put 16 of 22 like pairs (73%) in the measured order, where the mark was 75% and chance gives 50%. No other reagent or sort of surface was tested. Si(CH₃)₄, which doesn't react, lay above SiCl₄ on 5 of the 5 fluorides that have both values, where the mark was 5 of 6. No single step's measured barrier was found. RPBE has no dispersion term, so can put a state that dispersion binds, as it does a large adsorbed molecule, far too high. The methods' agreement is therefore also counted without it. A value “on a cluster” is a hybrid's on the slab, corrected to the named method on a cluster that is cut from it, and so isn't independent of that hybrid's. A search with twice the effort and another seed led DFT to a highest saddle or a product over 0.1 eV lower in 8 of 28 repeated cases (by up to 1.19 eV), and to another sort of outcome in 3. On bare oxides alone, it found a lower one in 4 of 7. "}], "members": [{"member": "GaF₃(01-12) at its fivefold site", "note": "F* + In(CH₃)₃ → CH₃* + InF(CH₃)₂. In goes to a terminal F that isn't bonded to that Ga atom. In r²SCAN+rVV10 it is the leaving molecule's desorption (with any later settling of the surface), after the exchange, from the most strongly bound state that a separate search found, into which no path was calculated. Along the path alone it's 2.83 eV. No saddle was found on its path.", "r²SCAN+rVV10": 3.06, "HSE06-D3(BJ)": 2.79, "rev-vdW-DF2": 2.57, "RPBE": 1.42, "ωB97M-V": 2.97}, {"member": "HfF₄(100)", "note": "F* + In(CH₃)₃ → CH₃* + InF(CH₃)₂. In goes to a terminal F of the same Hf atom. The In–F bond is already made at the path's start, and its forming may have a barrier. In r²SCAN+rVV10 this path's own products lie 2.3 eV above the saddle. In r²SCAN+rVV10 it is the leaving molecule's desorption (with any later settling of the surface), after the exchange, from the most strongly bound state that a separate search found, into which no path was calculated. Along the path alone it's 2.53 eV. Its own record lists a doubt.", "r²SCAN+rVV10": 2.67, "HSE06-D3(BJ)": 2.53, "rev-vdW-DF2": 2.28, "RPBE": 1.29, "ωB97M-V": 2.67}, {"member": "LaF₃(0001)", "note": "F* + In(CH₃)₃ → CH₃* + InF(CH₃)₂. In goes to a bridging F of the same La atom. The path was followed only to where the leaving halogen is still bonded to the surface, so a saddle may follow, and the rise may be larger. No saddle was found on its path. Its own record lists a doubt.", "r²SCAN+rVV10": 2.73, "HSE06-D3(BJ)": 2.79, "rev-vdW-DF2": 2.4, "RPBE": 1.74, "ωB97M-V": 2.79}, {"member": "LiF(100)", "note": "F* + In(CH₃)₃ → CH₃* + InF(CH₃)₂. In goes to a bridging F that isn't bonded to that Li atom. Once the gas had left, the ligand moved to another atom. The path was followed only to where the leaving halogen is still bonded to the surface, so a saddle may follow, and the rise may be larger. No saddle was found on its path. Its own record lists a doubt.", "r²SCAN+rVV10": 3.06, "HSE06-D3(BJ)": 3.23, "rev-vdW-DF2": 2.8, "RPBE": 2.27, "ωB97M-V": 3.05}, {"member": "MgF₂(110)", "note": "F* + In(CH₃)₃ → CH₃* + InF(CH₃)₂. In goes to a bridging F that isn't bonded to that Mg atom. Once the gas had left, the ligand moved to another atom. The path was followed only to where the leaving halogen is still bonded to the surface, so a saddle may follow, and the rise may be larger. No saddle was found on its path. Its own record lists a doubt.", "r²SCAN+rVV10": 2.96, "HSE06-D3(BJ)": 2.85, "rev-vdW-DF2": 2.49, "RPBE": 1.68, "ωB97M-V": 2.91}, {"member": "ScF₃(100) at its fivefold site", "note": "F* + In(CH₃)₃ → CH₃* + InF(CH₃)₂. In goes to a terminal F that isn't bonded to that Sc atom. Its path ends far above the lowest product."}, {"member": "amorphous AlOF", "note": "F* + In(CH₃)₃ → CH₃* + InF(CH₃)₂. In goes to a terminal F that isn't bonded to that Al atom. Its starting surface lies 0.2 eV above its lowest form. In r²SCAN+rVV10 it is the leaving molecule's desorption (with any later settling of the surface), after the exchange, from the most strongly bound state that a separate search found, into which no path was calculated. Along the path alone it's 2.54 eV. It runs up to products 0.4 eV above their lowest form. No saddle was found on its path. Its own record lists a doubt.", "r²SCAN+rVV10": 2.99, "HSE06-D3(BJ)": 2.92, "rev-vdW-DF2": 2.79, "RPBE": 2.18, "ωB97M-V": 2.96}, {"member": "amorphous Al₂O₃ with 7.2 F per nm²", "note": "F* + In(CH₃)₃ → CH₃* + InF(CH₃)₂. In goes to a terminal F that isn't bonded to that Al atom. The In–F bond is already made at the path's start, and its forming may have a barrier. The barrier counts from a state in which one of the gas's ligands is also bonded to another metal atom than the reacting one, and so includes its release from there. In r²SCAN+rVV10 this path's own products lie 0.9 eV above the saddle. In r²SCAN+rVV10 another proposed path, which wasn't followed, has a saddle 0.3 eV lower. It's on the prepared surface, which can rebuild to a lower form. In r²SCAN+rVV10 it is the leaving molecule's desorption (with any later settling of the surface), after the exchange, from the most strongly bound state that a separate search found, into which no path was calculated. Along the path alone it's 1.56 eV. Its own record lists a doubt.", "r²SCAN+rVV10": 2.3, "HSE06-D3(BJ)": 2.27, "rev-vdW-DF2": 2.07, "RPBE": 1.37, "ωB97M-V": 2.23}, {"member": "amorphous HfF₄", "note": "F* + In(CH₃)₃ → CH₃* + InF(CH₃)₂. In goes to a terminal F of the same Hf atom. A path with no barrier was found. The rise from the adsorbed complex is unknown."}, {"member": "amorphous HfO₂ with 6.7 F per nm²", "note": "F* + In(CH₃)₃ → CH₃* + InF(CH₃)₂. In goes to a bridging F that isn't bonded to that Hf atom. The In–F bond is already made at the path's start, and its forming may have a barrier. In r²SCAN+rVV10 this path's own products lie 1.6 eV above the saddle. No path was converged up to one of its minima, so a higher saddle may lie there. Once the gas had left, the ligand moved to another atom. The whole face can rebuild to a lower form. Its rise runs up to a product that has a lower form."}, {"member": "amorphous SiO₂ with 4.1 F per nm²", "note": "F* + In(CH₃)₃ → CH₃* + InF(CH₃)₂. In goes to a terminal F of the same Si atom. It's on the prepared surface, which can rebuild to a lower form. Its own record lists a doubt.", "r²SCAN+rVV10": 1.29, "CCSD(T) on a cluster": 1.48, "HSE06-D3(BJ)": 1.43, "rev-vdW-DF2": 1.26, "RPBE": 1.5, "ωB97M-V": 1.37}, {"member": "fluorinated bixbyite In₂O₃(111), with 3.4 F per nm²", "note": "F* + In(CH₃)₃ → CH₃* + InF(CH₃)₂. In goes to a bridging F of the same In atom. The In–F bond is already made at the path's start, and its forming may have a barrier. The barrier counts from a state in which one of the gas's ligands is also bonded to another metal atom than the reacting one, and so includes its release from there. In r²SCAN+rVV10 this path's own products lie 1.0 eV above the saddle. No path was converged up to one of its minima, so a higher saddle may lie there. Its own record lists a doubt.", "r²SCAN+rVV10": 2.32, "HSE06-D3(BJ)": 2.35, "rev-vdW-DF2": 1.87, "RPBE": 0.99}, {"member": "fluorinated monoclinic HfO₂(-111), with 18.3 F per nm²", "note": "F* + In(CH₃)₃ → CH₃* + InF(CH₃)₂. In goes to a terminal F of the same Hf atom. Another pose relaxed to a reacted state, so there may be an easier way. In r²SCAN+rVV10 this path's own products lie 1.2 eV above the saddle. In r²SCAN+rVV10 another proposed path, which wasn't followed, has a saddle 0.6 eV lower. It's on the prepared surface, which can rebuild to a lower form. In r²SCAN+rVV10 it is the leaving molecule's desorption (with any later settling of the surface), after the exchange, from the most strongly bound state that a separate search found, into which no path was calculated. Along the path alone it's 1.99 eV. Its own record lists a doubt.", "r²SCAN+rVV10": 2.54, "HSE06-D3(BJ)": 2.59, "rev-vdW-DF2": 2.15, "RPBE": 1.66, "ωB97M-V": 2.54}, {"member": "fluorinated monoclinic ZrO₂(-111), with 18.0 F per nm²", "note": "F* + In(CH₃)₃ → CH₃* + InF(CH₃)₂. In goes to a terminal F of the same Zr atom. In r²SCAN+rVV10 this path's own products lie 1.2 eV above the saddle. It's on the prepared surface, which can rebuild to a lower form. In r²SCAN+rVV10 it is the leaving molecule's desorption (with any later settling of the surface), after the exchange, from the most strongly bound state that a separate search found, into which no path was calculated. Along the path alone it's 1.62 eV. Its own record lists a doubt.", "r²SCAN+rVV10": 2.42, "HSE06-D3(BJ)": 2.54, "rev-vdW-DF2": 2.09, "RPBE": 1.09}, {"member": "fluorinated wurtzite ZnO(10-10), with 11.9 F per nm²", "note": "F* + In(CH₃)₃ → CH₃* + InF(CH₃)₂. In goes to a bridging F of the same Zn atom. The In–F bond is already made at the path's start, and its forming may have a barrier. The barrier counts from a state in which one of the gas's ligands is also bonded to another metal atom than the reacting one, and so includes its release from there. In r²SCAN+rVV10 this path's own products lie 1.0 eV above the saddle. No path was converged up to one of its minima, so a higher saddle may lie there. It's on the prepared surface, which can rebuild to a lower form. Its path ends far above the lowest product."}, {"member": "fluorinated α-Al₂O₃(0001), with 10.2 F per nm²", "note": "F* + In(CH₃)₃ → CH₃* + InF(CH₃)₂. In goes to a terminal F of the same Al atom. It's on the prepared surface, which can rebuild to a lower form. No saddle was found on its path, and the barrier is unknown."}, {"member": "fluorinated α-Al₂O₃(0001), with 15.3 F per nm²", "note": "F* + In(CH₃)₃ → CH₃* + InF(CH₃)₂. In goes to a bridging F of the same Al atom. In r²SCAN+rVV10 this path's own products lie 0.7 eV above the saddle. Its own record lists a doubt.", "r²SCAN+rVV10": 2.09, "HSE06-D3(BJ)": 2.13, "rev-vdW-DF2": 1.89, "RPBE": 2.04, "ωB97M-V": 2.12}, {"member": "α-AlF₃(01-12) at its fivefold site", "note": "F* + In(CH₃)₃ → CH₃* + InF(CH₃)₂. In goes to a terminal F that isn't bonded to that Al atom. In r²SCAN+rVV10 this path's own products lie 2.9 eV above the saddle.", "r²SCAN+rVV10": 3.41, "HSE06-D3(BJ)": 3.27, "rev-vdW-DF2": 2.98, "RPBE": 2.06, "ωB97M-V": 3.3}, {"member": "α-AlF₃(01-12) at its sixfold site", "note": "F* + In(CH₃)₃ → CH₃* + InF(CH₃)₂. In goes to a terminal F of the same Al atom. The In–F bond is already made at the path's start, and its forming may have a barrier. The barrier counts from a state in which one of the gas's ligands is also bonded to another metal atom than the reacting one, and so includes its release from there. In r²SCAN+rVV10 this path's own products lie 1.0 eV above the saddle. In r²SCAN+rVV10 it is the leaving molecule's desorption (with any later settling of the surface), after the exchange, from the most strongly bound state that a separate search found, into which no path was calculated. Along the path alone it's 2.68 eV. Its own record lists a doubt.", "r²SCAN+rVV10": 3.28, "HSE06-D3(BJ)": 3.11, "rev-vdW-DF2": 2.85, "RPBE": 1.86, "ωB97M-V": 3.21}, {"member": "α-AlF₃(01-12) with one added AlF₃ unit", "note": "F* + In(CH₃)₃ → CH₃* + InF(CH₃)₂. In goes to a terminal F of the same Al atom. The barrier counts from a state in which one of the gas's ligands is also bonded to another metal atom than the reacting one, and so includes its release from there. In r²SCAN+rVV10 this path's own products lie 0.6 eV above the saddle. No path was converged up to one of its minima, so a higher saddle may lie there. Only a part of the step has a saddle, so this path may rise further. In r²SCAN+rVV10 it is the leaving molecule's desorption (with any later settling of the surface), after the exchange, from the most strongly bound state that a separate search found, into which no path was calculated. Along the path alone it's 2.36 eV. Its own record lists a doubt.", "r²SCAN+rVV10": 3.27, "HSE06-D3(BJ)": 3.11, "rev-vdW-DF2": 2.85, "RPBE": 1.9, "ωB97M-V": 3.19}, {"member": "α-cristobalite SiO₂(101) with 4.9 F per nm²", "note": "F* + In(CH₃)₃ → CH₃* + InF(CH₃)₂. In goes to a terminal F of the same Si atom.", "r²SCAN+rVV10": 0.86, "HSE06-D3(BJ)": 0.92, "rev-vdW-DF2": 0.85, "RPBE": 1.48, "ωB97M-V": 0.91}, {"member": "β-Si₃N₄(0001) with 6.0 F and 6.0 NH per nm²", "note": "F* + In(CH₃)₃ → CH₃* + InF(CH₃)₂. In goes to a terminal F of the same Si atom. The In–F bond is already made at the path's start, and its forming may have a barrier. Its own record lists a doubt.", "r²SCAN+rVV10": 1.76, "CCSD(T) on a cluster": 1.88, "HSE06-D3(BJ)": 1.87, "rev-vdW-DF2": 1.76, "RPBE": 2.45, "ωB97M-V": 1.83}, {"member": "β-ZrF₄(-111)", "note": "No reliable value was found."}, {"member": "β-ZrF₄(100)", "note": "F* + In(CH₃)₃ → CH₃* + InF(CH₃)₂. In goes to a terminal F of the same Zr atom. The In–F bond is already made at the path's start, and its forming may have a barrier. In r²SCAN+rVV10 this path's own products lie 2.2 eV above the saddle. Its own record lists a doubt.", "r²SCAN+rVV10": 2.46, "HSE06-D3(BJ)": 2.35, "rev-vdW-DF2": 2.11, "RPBE": 1.17, "ωB97M-V": 2.45}], "agreement": {"margin": 0.03, "all methods but RPBE and CCSD(T) on a cluster": {"on_each_member's_sign": {"agree": 18, "disagree": 0}, "on_each_pair's_order": {"agree": 137, "disagree": 7, "too_close_to_tell": 9}}, "all methods": {"on_each_member's_sign": {"agree": 18, "disagree": 0}, "on_each_pair's_order": {"agree": 89, "disagree": 55, "too_close_to_tell": 9}}, "HSE06-D3(BJ) against r²SCAN+rVV10": {"on_each_member's_sign": {"agree": 18, "disagree": 0}, "on_each_pair's_order": {"agree": 140, "disagree": 6, "too_close_to_tell": 7}, "mean_difference": -0.0233, "mean_absolute_difference_as_percent_of_the_mean_size": 4.4, "mean_absolute_difference_in_changes_between_members_as_percent_of_their_mean_size": 19.1}, "rev-vdW-DF2 against r²SCAN+rVV10": {"on_each_member's_sign": {"agree": 18, "disagree": 0}, "on_each_pair's_order": {"agree": 144, "disagree": 1, "too_close_to_tell": 8}, "mean_difference": -0.301, "mean_absolute_difference_as_percent_of_the_mean_size": 11.9, "mean_absolute_difference_in_changes_between_members_as_percent_of_their_mean_size": 23.1}, "ωB97M-V against r²SCAN+rVV10": {"on_each_member's_sign": {"agree": 16, "disagree": 0}, "on_each_pair's_order": {"agree": 116, "disagree": 0, "too_close_to_tell": 4}, "mean_difference": -0.0144, "mean_absolute_difference_as_percent_of_the_mean_size": 2.0, "mean_absolute_difference_in_changes_between_members_as_percent_of_their_mean_size": 8.7}, "RPBE against r²SCAN+rVV10": {"on_each_member's_sign": {"agree": 18, "disagree": 0}, "on_each_pair's_order": {"agree": 93, "disagree": 53, "too_close_to_tell": 7}, "mean_difference": -0.851, "mean_absolute_difference_as_percent_of_the_mean_size": 40.4, "mean_absolute_difference_in_changes_between_members_as_percent_of_their_mean_size": 99.2}, "CCSD(T) on a cluster against r²SCAN+rVV10": {"on_each_member's_sign": {"agree": 2, "disagree": 0}, "on_each_pair's_order": {"agree": 1, "disagree": 0}, "mean_difference": 0.155, "mean_absolute_difference_as_percent_of_the_mean_size": 10.2, "mean_absolute_difference_in_changes_between_members_as_percent_of_their_mean_size": 14.9}}}, {"quantity": "the saddle's energy from the gas, in eV", "methods_and_checks": [{"for": ["GaF₃(01-12) at its fivefold site", "HfF₄(100)", "LaF₃(0001)", "LiF(100)", "MgF₂(110)", "ScF₃(100) at its fivefold site", "amorphous AlOF", "amorphous Al₂O₃ with 7.2 F per nm²", "amorphous HfF₄", "amorphous HfO₂ with 6.7 F per nm²", "fluorinated bixbyite In₂O₃(111), with 3.4 F per nm²", "fluorinated monoclinic HfO₂(-111), with 18.3 F per nm²", "fluorinated monoclinic ZrO₂(-111), with 18.0 F per nm²", "fluorinated wurtzite ZnO(10-10), with 11.9 F per nm²", "fluorinated α-Al₂O₃(0001), with 10.2 F per nm²", "fluorinated α-Al₂O₃(0001), with 15.3 F per nm²", "α-AlF₃(01-12) at its fivefold site", "α-AlF₃(01-12) at its sixfold site", "α-AlF₃(01-12) with one added AlF₃ unit", "α-cristobalite SiO₂(101) with 4.9 F per nm²", "β-ZrF₄(-111)", "β-ZrF₄(100)"], "about": "A model of a step in thermal atomic layer etching. Materials and reagents are varied systematically, so this pair needn't be a known or workable etch. A star marks what is bound to the surface. Each gas is the one written molecule, though some would condense or form dimers, as those of Al and Ga do strongly. Plane-wave PAW DFT on slabs in the DFT code, with no zero-point terms. A learned potential proposed the structures, r²SCAN+rVV10 converged them, and any other method is a single point on those. This sort missed our check against the temperatures at which chlorosilanes begin to exchange Cl for F on fluoride powders, which tests only an order. Over 14 cases, the path's highest point over the free reagent in r²SCAN+rVV10 put 16 of 22 like pairs (73%) in the measured order, where the mark was 75% and chance gives 50%. No other reagent or sort of surface was tested. Si(CH₃)₄, which doesn't react, lay above SiCl₄ on 5 of the 5 fluorides that have both values, where the mark was 5 of 6. No single step's measured barrier was found. RPBE has no dispersion term, so can put a state that dispersion binds, as it does a large adsorbed molecule, far too high. The methods' agreement is therefore also counted without it. A search with twice the effort and another seed led DFT to a highest saddle or a product over 0.1 eV lower in 8 of 28 repeated cases (by up to 1.19 eV), and to another sort of outcome in 3. On bare oxides alone, it found a lower one in 4 of 7. "}, {"for": ["amorphous SiO₂ with 4.1 F per nm²", "β-Si₃N₄(0001) with 6.0 F and 6.0 NH per nm²"], "about": "A model of a step in thermal atomic layer etching. Materials and reagents are varied systematically, so this pair needn't be a known or workable etch. A star marks what is bound to the surface. Each gas is the one written molecule, though some would condense or form dimers, as those of Al and Ga do strongly. Plane-wave PAW DFT on slabs in the DFT code, with no zero-point terms. A learned potential proposed the structures, r²SCAN+rVV10 converged them, and any other method is a single point on those. This sort missed our check against the temperatures at which chlorosilanes begin to exchange Cl for F on fluoride powders, which tests only an order. Over 14 cases, the path's highest point over the free reagent in r²SCAN+rVV10 put 16 of 22 like pairs (73%) in the measured order, where the mark was 75% and chance gives 50%. No other reagent or sort of surface was tested. Si(CH₃)₄, which doesn't react, lay above SiCl₄ on 5 of the 5 fluorides that have both values, where the mark was 5 of 6. No single step's measured barrier was found. RPBE has no dispersion term, so can put a state that dispersion binds, as it does a large adsorbed molecule, far too high. The methods' agreement is therefore also counted without it. A value “on a cluster” is a hybrid's on the slab, corrected to the named method on a cluster that is cut from it, and so isn't independent of that hybrid's. A search with twice the effort and another seed led DFT to a highest saddle or a product over 0.1 eV lower in 8 of 28 repeated cases (by up to 1.19 eV), and to another sort of outcome in 3. On bare oxides alone, it found a lower one in 4 of 7. "}], "members": [{"member": "GaF₃(01-12) at its fivefold site", "note": "F* + In(CH₃)₃ → CH₃* + InF(CH₃)₂. In goes to a terminal F that isn't bonded to that Ga atom. A path with no barrier was found."}, {"member": "HfF₄(100)", "note": "F* + In(CH₃)₃ → CH₃* + InF(CH₃)₂. In goes to a terminal F of the same Hf atom. The In–F bond is already made at the path's start, and its forming may have a barrier. In r²SCAN+rVV10 this path's own products lie 2.3 eV above the saddle. Its own record lists a doubt. Its saddle is very loose, or another motion's.", "r²SCAN+rVV10": -1.34, "HSE06-D3(BJ)": -1.22, "rev-vdW-DF2": -1.0, "RPBE": 0.01, "ωB97M-V": -1.29}, {"member": "LaF₃(0001)", "note": "F* + In(CH₃)₃ → CH₃* + InF(CH₃)₂. In goes to a bridging F of the same La atom. The path rises with no saddle."}, {"member": "LiF(100)", "note": "F* + In(CH₃)₃ → CH₃* + InF(CH₃)₂. In goes to a bridging F that isn't bonded to that Li atom. Once the gas had left, the ligand moved to another atom. The path rises with no saddle."}, {"member": "MgF₂(110)", "note": "F* + In(CH₃)₃ → CH₃* + InF(CH₃)₂. In goes to a bridging F that isn't bonded to that Mg atom. Once the gas had left, the ligand moved to another atom. The path rises with no saddle."}, {"member": "ScF₃(100) at its fivefold site", "note": "F* + In(CH₃)₃ → CH₃* + InF(CH₃)₂. In goes to a terminal F that isn't bonded to that Sc atom. The path rises with no saddle."}, {"member": "amorphous AlOF", "note": "F* + In(CH₃)₃ → CH₃* + InF(CH₃)₂. In goes to a terminal F that isn't bonded to that Al atom. The path rises with no saddle."}, {"member": "amorphous Al₂O₃ with 7.2 F per nm²", "note": "No reliable value was found."}, {"member": "amorphous HfF₄", "note": "F* + In(CH₃)₃ → CH₃* + InF(CH₃)₂. In goes to a terminal F of the same Hf atom. A path with no barrier was found."}, {"member": "amorphous HfO₂ with 6.7 F per nm²", "note": "F* + In(CH₃)₃ → CH₃* + InF(CH₃)₂. In goes to a bridging F that isn't bonded to that Hf atom. The In–F bond is already made at the path's start, and its forming may have a barrier. In r²SCAN+rVV10 this path's own products lie 1.6 eV above the saddle. No path was converged up to one of its minima, so a higher saddle may lie there. Once the gas had left, the ligand moved to another atom. The whole face can rebuild to a lower form. Its starting surface lies 0.2 eV above its lowest form. Its own record lists a doubt. ", "r²SCAN+rVV10": -0.35, "HSE06-D3(BJ)": -0.31, "rev-vdW-DF2": -0.13, "RPBE": 0.78, "ωB97M-V": -0.32}, {"member": "amorphous SiO₂ with 4.1 F per nm²", "note": "F* + In(CH₃)₃ → CH₃* + InF(CH₃)₂. In goes to a terminal F of the same Si atom. It's on the prepared surface, which can rebuild to a lower form. Its own record lists a doubt.", "r²SCAN+rVV10": 0.58, "CCSD(T) on a cluster": 0.78, "HSE06-D3(BJ)": 0.69, "rev-vdW-DF2": 0.7, "RPBE": 1.5, "ωB97M-V": 0.66}, {"member": "fluorinated bixbyite In₂O₃(111), with 3.4 F per nm²", "note": "F* + In(CH₃)₃ → CH₃* + InF(CH₃)₂. In goes to a bridging F of the same In atom. The In–F bond is already made at the path's start, and its forming may have a barrier. The barrier counts from a state in which one of the gas's ligands is also bonded to another metal atom than the reacting one, and so includes its release from there. In r²SCAN+rVV10 this path's own products lie 1.0 eV above the saddle. No path was converged up to one of its minima, so a higher saddle may lie there. Its own record lists a doubt.", "r²SCAN+rVV10": -0.25, "HSE06-D3(BJ)": -0.24, "rev-vdW-DF2": -0.04, "RPBE": 0.95}, {"member": "fluorinated monoclinic HfO₂(-111), with 18.3 F per nm²", "note": "F* + In(CH₃)₃ → CH₃* + InF(CH₃)₂. In goes to a terminal F of the same Hf atom. Another pose relaxed to a reacted state, so there may be an easier way. In r²SCAN+rVV10 this path's own products lie 1.2 eV above the saddle. In r²SCAN+rVV10 another proposed path, which wasn't followed, has a saddle 0.6 eV lower. It's on the prepared surface, which can rebuild to a lower form. Its own record lists a doubt.", "r²SCAN+rVV10": -0.17, "HSE06-D3(BJ)": -0.18, "rev-vdW-DF2": 0.06, "RPBE": 1.07, "ωB97M-V": -0.12}, {"member": "fluorinated monoclinic ZrO₂(-111), with 18.0 F per nm²", "note": "F* + In(CH₃)₃ → CH₃* + InF(CH₃)₂. In goes to a terminal F of the same Zr atom. In r²SCAN+rVV10 this path's own products lie 1.2 eV above the saddle. It's on the prepared surface, which can rebuild to a lower form. Its own record lists a doubt.", "r²SCAN+rVV10": -0.21, "HSE06-D3(BJ)": -0.22, "rev-vdW-DF2": -0.01, "RPBE": 0.99}, {"member": "fluorinated wurtzite ZnO(10-10), with 11.9 F per nm²", "note": "F* + In(CH₃)₃ → CH₃* + InF(CH₃)₂. In goes to a bridging F of the same Zn atom. The In–F bond is already made at the path's start, and its forming may have a barrier. The barrier counts from a state in which one of the gas's ligands is also bonded to another metal atom than the reacting one, and so includes its release from there. In r²SCAN+rVV10 this path's own products lie 1.0 eV above the saddle. No path was converged up to one of its minima, so a higher saddle may lie there. It's on the prepared surface, which can rebuild to a lower form. Its own record lists a doubt.", "r²SCAN+rVV10": -0.7, "HSE06-D3(BJ)": -0.59, "rev-vdW-DF2": -0.37, "RPBE": 0.71}, {"member": "fluorinated α-Al₂O₃(0001), with 10.2 F per nm²", "note": "F* + In(CH₃)₃ → CH₃* + InF(CH₃)₂. In goes to a terminal F of the same Al atom. It's on the prepared surface, which can rebuild to a lower form. No saddle was found on its path, and the barrier is unknown."}, {"member": "fluorinated α-Al₂O₃(0001), with 15.3 F per nm²", "note": "F* + In(CH₃)₃ → CH₃* + InF(CH₃)₂. In goes to a bridging F of the same Al atom. In r²SCAN+rVV10 this path's own products lie 0.7 eV above the saddle. Its own record lists a doubt.", "r²SCAN+rVV10": 0.89, "HSE06-D3(BJ)": 0.92, "rev-vdW-DF2": 1.01, "RPBE": 2.04, "ωB97M-V": 0.89}, {"member": "α-AlF₃(01-12) at its fivefold site", "note": "F* + In(CH₃)₃ → CH₃* + InF(CH₃)₂. In goes to a terminal F that isn't bonded to that Al atom. In r²SCAN+rVV10 this path's own products lie 2.9 eV above the saddle.", "r²SCAN+rVV10": -1.43, "HSE06-D3(BJ)": -1.19, "rev-vdW-DF2": -1.02, "RPBE": 0.27, "ωB97M-V": -1.31}, {"member": "α-AlF₃(01-12) at its sixfold site", "note": "No reliable value was found."}, {"member": "α-AlF₃(01-12) with one added AlF₃ unit", "note": "F* + In(CH₃)₃ → CH₃* + InF(CH₃)₂. In goes to a terminal F of the same Al atom. The barrier counts from a state in which one of the gas's ligands is also bonded to another metal atom than the reacting one, and so includes its release from there. In r²SCAN+rVV10 this path's own products lie 0.6 eV above the saddle. No path was converged up to one of its minima, so a higher saddle may lie there. Only a part of the step has a saddle."}, {"member": "α-cristobalite SiO₂(101) with 4.9 F per nm²", "note": "F* + In(CH₃)₃ → CH₃* + InF(CH₃)₂. In goes to a terminal F of the same Si atom.", "r²SCAN+rVV10": 0.37, "HSE06-D3(BJ)": 0.43, "rev-vdW-DF2": 0.49, "RPBE": 1.48, "ωB97M-V": 0.42}, {"member": "β-Si₃N₄(0001) with 6.0 F and 6.0 NH per nm²", "note": "F* + In(CH₃)₃ → CH₃* + InF(CH₃)₂. In goes to a terminal F of the same Si atom. The In–F bond is already made at the path's start, and its forming may have a barrier. Its own record lists a doubt.", "r²SCAN+rVV10": 1.17, "CCSD(T) on a cluster": 1.29, "HSE06-D3(BJ)": 1.23, "rev-vdW-DF2": 1.3, "RPBE": 2.45, "ωB97M-V": 1.23}, {"member": "β-ZrF₄(-111)", "note": "F* + In(CH₃)₃ → CH₃* + InF(CH₃)₂. In goes to a bridging F of the same Zr atom. In r²SCAN+rVV10 this path's own products lie 1.5 eV above the saddle. No path was converged up to one of its minima, so a higher saddle may lie there. Its path's highest saddle is another motion's."}, {"member": "β-ZrF₄(100)", "note": "F* + In(CH₃)₃ → CH₃* + InF(CH₃)₂. In goes to a terminal F of the same Zr atom. The In–F bond is already made at the path's start, and its forming may have a barrier. In r²SCAN+rVV10 this path's own products lie 2.2 eV above the saddle. Its own record lists a doubt. Its saddle is very loose, or another motion's.", "r²SCAN+rVV10": -1.18, "HSE06-D3(BJ)": -1.07, "rev-vdW-DF2": -0.85, "RPBE": 0.17, "ωB97M-V": -1.1}], "agreement": {"margin": 0.03, "all methods but RPBE and CCSD(T) on a cluster": {"on_each_member's_sign": {"agree": 10, "disagree": 1, "too_close_to_tell": 1}, "on_each_pair's_order": {"agree": 64, "disagree": 0, "too_close_to_tell": 2}}, "all methods": {"on_each_member's_sign": {"agree": 4, "disagree": 7, "too_close_to_tell": 1}, "on_each_pair's_order": {"agree": 62, "disagree": 2, "too_close_to_tell": 2}}, "HSE06-D3(BJ) against r²SCAN+rVV10": {"on_each_member's_sign": {"agree": 12, "disagree": 0}, "on_each_pair's_order": {"agree": 64, "disagree": 0, "too_close_to_tell": 2}, "mean_difference": 0.0725, "mean_absolute_difference_as_percent_of_the_mean_size": 10.5, "mean_absolute_difference_in_changes_between_members_as_percent_of_their_mean_size": 7.8}, "rev-vdW-DF2 against r²SCAN+rVV10": {"on_each_member's_sign": {"agree": 10, "disagree": 1, "too_close_to_tell": 1}, "on_each_pair's_order": {"agree": 64, "disagree": 0, "too_close_to_tell": 2}, "mean_difference": 0.23, "mean_absolute_difference_as_percent_of_the_mean_size": 31.9, "mean_absolute_difference_in_changes_between_members_as_percent_of_their_mean_size": 11.6}, "ωB97M-V against r²SCAN+rVV10": {"on_each_member's_sign": {"agree": 9, "disagree": 0}, "on_each_pair's_order": {"agree": 35, "disagree": 0, "too_close_to_tell": 1}, "mean_difference": 0.0578, "mean_absolute_difference_as_percent_of_the_mean_size": 7.0, "mean_absolute_difference_in_changes_between_members_as_percent_of_their_mean_size": 3.3}, "RPBE against r²SCAN+rVV10": {"on_each_member's_sign": {"agree": 4, "disagree": 7, "too_close_to_tell": 1}, "on_each_pair's_order": {"agree": 63, "disagree": 2, "too_close_to_tell": 1}, "mean_difference": 1.25, "mean_absolute_difference_as_percent_of_the_mean_size": 174.1, "mean_absolute_difference_in_changes_between_members_as_percent_of_their_mean_size": 21.1}, "CCSD(T) on a cluster against r²SCAN+rVV10": {"on_each_member's_sign": {"agree": 2, "disagree": 0}, "on_each_pair's_order": {"agree": 1, "disagree": 0}, "mean_difference": 0.16, "mean_absolute_difference_as_percent_of_the_mean_size": 18.3, "mean_absolute_difference_in_changes_between_members_as_percent_of_their_mean_size": 13.6}}}, {"quantity": "the reaction energy, in eV", "methods_and_checks": [{"for": ["GaF₃(01-12) at its fivefold site", "HfF₄(100)", "LaF₃(0001)", "LiF(100)", "MgF₂(110)", "ScF₃(100) at its fivefold site", "amorphous AlOF", "amorphous Al₂O₃ with 7.2 F per nm²", "amorphous HfF₄", "amorphous HfO₂ with 6.7 F per nm²", "fluorinated bixbyite In₂O₃(111), with 3.4 F per nm²", "fluorinated monoclinic HfO₂(-111), with 18.3 F per nm²", "fluorinated monoclinic ZrO₂(-111), with 18.0 F per nm²", "fluorinated wurtzite ZnO(10-10), with 11.9 F per nm²", "fluorinated α-Al₂O₃(0001), with 10.2 F per nm²", "fluorinated α-Al₂O₃(0001), with 15.3 F per nm²", "α-AlF₃(01-12) at its fivefold site", "α-AlF₃(01-12) at its sixfold site", "α-AlF₃(01-12) with one added AlF₃ unit", "α-cristobalite SiO₂(101) with 4.9 F per nm²", "β-ZrF₄(-111)", "β-ZrF₄(100)"], "about": "A model of a step in thermal atomic layer etching. Materials and reagents are varied systematically, so this pair needn't be a known or workable etch. A star marks what is bound to the surface. Each gas is the one written molecule, though some would condense or form dimers, as those of Al and Ga do strongly. Plane-wave PAW DFT on slabs in the DFT code, with no zero-point terms. A learned potential proposed the structures, r²SCAN+rVV10 converged them, and any other method is a single point on those. This sort missed our check against the temperatures at which chlorosilanes begin to exchange Cl for F on fluoride powders, which tests only an order. Over 14 cases, the path's highest point over the free reagent in r²SCAN+rVV10 put 16 of 22 like pairs (73%) in the measured order, where the mark was 75% and chance gives 50%. No other reagent or sort of surface was tested. Si(CH₃)₄, which doesn't react, lay above SiCl₄ on 5 of the 5 fluorides that have both values, where the mark was 5 of 6. No single step's measured barrier was found. RPBE has no dispersion term, so can put a state that dispersion binds, as it does a large adsorbed molecule, far too high. The methods' agreement is therefore also counted without it. A search with twice the effort and another seed led DFT to a highest saddle or a product over 0.1 eV lower in 8 of 28 repeated cases (by up to 1.19 eV), and to another sort of outcome in 3. On bare oxides alone, it found a lower one in 4 of 7. "}, {"for": ["amorphous SiO₂ with 4.1 F per nm²", "β-Si₃N₄(0001) with 6.0 F and 6.0 NH per nm²"], "about": "A model of a step in thermal atomic layer etching. Materials and reagents are varied systematically, so this pair needn't be a known or workable etch. A star marks what is bound to the surface. Each gas is the one written molecule, though some would condense or form dimers, as those of Al and Ga do strongly. Plane-wave PAW DFT on slabs in the DFT code, with no zero-point terms. A learned potential proposed the structures, r²SCAN+rVV10 converged them, and any other method is a single point on those. This sort missed our check against the temperatures at which chlorosilanes begin to exchange Cl for F on fluoride powders, which tests only an order. Over 14 cases, the path's highest point over the free reagent in r²SCAN+rVV10 put 16 of 22 like pairs (73%) in the measured order, where the mark was 75% and chance gives 50%. No other reagent or sort of surface was tested. Si(CH₃)₄, which doesn't react, lay above SiCl₄ on 5 of the 5 fluorides that have both values, where the mark was 5 of 6. No single step's measured barrier was found. RPBE has no dispersion term, so can put a state that dispersion binds, as it does a large adsorbed molecule, far too high. The methods' agreement is therefore also counted without it. A value “on a cluster” is a hybrid's on the slab, corrected to the named method on a cluster that is cut from it, and so isn't independent of that hybrid's. A search with twice the effort and another seed led DFT to a highest saddle or a product over 0.1 eV lower in 8 of 28 repeated cases (by up to 1.19 eV), and to another sort of outcome in 3. On bare oxides alone, it found a lower one in 4 of 7. "}], "members": [{"member": "GaF₃(01-12) at its fivefold site", "note": "F* + In(CH₃)₃ → CH₃* + InF(CH₃)₂.", "r²SCAN+rVV10": 0.24, "HSE06-D3(BJ)": 0.3, "rev-vdW-DF2": 0.05, "RPBE": 0.24, "ωB97M-V": 0.27}, {"member": "HfF₄(100)", "note": "F* + In(CH₃)₃ → CH₃* + InF(CH₃)₂. Its own record lists a doubt.", "r²SCAN+rVV10": 0.97, "HSE06-D3(BJ)": 0.97, "rev-vdW-DF2": 0.97, "RPBE": 1.05, "ωB97M-V": 1.0}, {"member": "LaF₃(0001)", "note": "F* + In(CH₃)₃ → CH₃* + InF(CH₃)₂. Its own record lists a doubt.", "r²SCAN+rVV10": 1.66, "HSE06-D3(BJ)": 1.66, "rev-vdW-DF2": 1.62, "RPBE": 1.74, "ωB97M-V": 1.73}, {"member": "LiF(100)", "note": "F* + In(CH₃)₃ → CH₃* + InF(CH₃)₂. Once the gas had left, the ligand moved to another atom. Its own record lists a doubt.", "r²SCAN+rVV10": 2.27, "HSE06-D3(BJ)": 2.24, "rev-vdW-DF2": 2.24, "RPBE": 2.27, "ωB97M-V": 2.31}, {"member": "MgF₂(110)", "note": "F* + In(CH₃)₃ → CH₃* + InF(CH₃)₂. Once the gas had left, the ligand moved to another atom. A first search with the ligand held on the reacting atom put it 0.5 eV higher in r²SCAN+rVV10. Its own record lists a doubt.", "r²SCAN+rVV10": 1.68, "HSE06-D3(BJ)": 1.68, "rev-vdW-DF2": 1.63, "RPBE": 1.68, "ωB97M-V": 1.72}, {"member": "ScF₃(100) at its fivefold site", "note": "F* + In(CH₃)₃ → CH₃* + InF(CH₃)₂. The surface after is in the lowest form that was found with the ligand on that atom, and not the path's own. r²SCAN+rVV10 chose that product, and in RPBE the path's own is lower. Its own record lists a doubt.", "r²SCAN+rVV10": 1.43, "rev-vdW-DF2": 1.6, "RPBE": 2.17, "HSE06-D3(BJ)": 1.75, "ωB97M-V": 1.49}, {"member": "amorphous AlOF", "note": "F* + In(CH₃)₃ → CH₃* + InF(CH₃)₂. The surfaces before and after are each in the lowest form that was found with the ligand on that atom, and not the path's own. Any moves count from a rebuilt surface, 0.21 eV below the prepared one in r²SCAN+rVV10, in which the Al atom has 4 F and 2 O as neighbours. An O and an F have also traded sites about 5 Å from that atom, which gives 0.05 eV of that gain. Its own record lists a doubt.", "r²SCAN+rVV10": 0.76, "rev-vdW-DF2": 0.67, "RPBE": 0.81, "HSE06-D3(BJ)": 0.74, "ωB97M-V": 0.77}, {"member": "amorphous Al₂O₃ with 7.2 F per nm²", "note": "F* + In(CH₃)₃ → CH₃* + InF(CH₃)₂. It's on the prepared surface, which can rebuild to a lower form. The surface after is in the lowest form that was found with the ligand on that atom, and not the path's own. In that form the metal atom has moved by 2.9 Å, and the value includes that. Its own record lists a doubt.", "r²SCAN+rVV10": 0.45, "rev-vdW-DF2": 0.22, "RPBE": 0.04, "HSE06-D3(BJ)": 0.5, "ωB97M-V": 0.38}, {"member": "amorphous HfF₄", "note": "F* + In(CH₃)₃ → CH₃* + InF(CH₃)₂. Its own record lists a doubt.", "r²SCAN+rVV10": 0.98, "HSE06-D3(BJ)": 1.0, "rev-vdW-DF2": 0.97, "RPBE": 1.06, "ωB97M-V": 1.02}, {"member": "amorphous HfO₂ with 6.7 F per nm²", "note": "F* + In(CH₃)₃ → CH₃* + InF(CH₃)₂. The whole face can rebuild to a lower form. The surfaces before and after are each in the lowest form that was found with the ligand on that atom, and not the path's own. Any moves count from a rebuilt surface, 0.21 eV below the prepared one in r²SCAN+rVV10, in which the Hf atom has 5 F and 1 O as neighbours. An O and an F beside that atom have traded sites. Its own record lists a doubt.", "r²SCAN+rVV10": 1.01, "rev-vdW-DF2": 0.99, "RPBE": 1.03, "HSE06-D3(BJ)": 1.03, "ωB97M-V": 1.05}, {"member": "amorphous SiO₂ with 4.1 F per nm²", "note": "F* + In(CH₃)₃ → CH₃* + InF(CH₃)₂. It's on the prepared surface, which can rebuild to a lower form. Its own record lists a doubt.", "r²SCAN+rVV10": 0.09, "CCSD(T) on a cluster": 0.22, "HSE06-D3(BJ)": 0.11, "rev-vdW-DF2": 0.0, "RPBE": 0.01, "ωB97M-V": 0.14}, {"member": "fluorinated bixbyite In₂O₃(111), with 3.4 F per nm²", "note": "F* + In(CH₃)₃ → CH₃* + InF(CH₃)₂. Its own record lists a doubt.", "r²SCAN+rVV10": 0.71, "HSE06-D3(BJ)": 0.63, "rev-vdW-DF2": 0.56, "RPBE": 0.7}, {"member": "fluorinated monoclinic HfO₂(-111), with 18.3 F per nm²", "note": "F* + In(CH₃)₃ → CH₃* + InF(CH₃)₂. It's on the prepared surface, which can rebuild to a lower form. Its own record lists a doubt.", "r²SCAN+rVV10": 1.02, "HSE06-D3(BJ)": 0.99, "rev-vdW-DF2": 0.99, "RPBE": 1.12, "ωB97M-V": 1.04}, {"member": "fluorinated monoclinic ZrO₂(-111), with 18.0 F per nm²", "note": "F* + In(CH₃)₃ → CH₃* + InF(CH₃)₂. It's on the prepared surface, which can rebuild to a lower form. Its own record lists a doubt.", "r²SCAN+rVV10": 0.99, "HSE06-D3(BJ)": 0.96, "rev-vdW-DF2": 0.97, "RPBE": 1.09}, {"member": "fluorinated wurtzite ZnO(10-10), with 11.9 F per nm²", "note": "F* + In(CH₃)₃ → CH₃* + InF(CH₃)₂. It's on the prepared surface, which can rebuild to a lower form. The surface after is in the lowest form that was found with the ligand on that atom, and not the path's own. In that form the metal atom has moved by 4.5 Å, and the value includes that. In that form, 1 of the surface's own O has changed site. That state's energy includes this, on which the methods can differ much. Its own record lists a doubt.", "r²SCAN+rVV10": -0.09, "rev-vdW-DF2": -0.2, "RPBE": -0.21, "HSE06-D3(BJ)": 0.03}, {"member": "fluorinated α-Al₂O₃(0001), with 10.2 F per nm²", "note": "F* + In(CH₃)₃ → CH₃* + InF(CH₃)₂. It's on the prepared surface, which can rebuild to a lower form. Its own record lists a doubt.", "r²SCAN+rVV10": 0.36, "HSE06-D3(BJ)": 0.35, "rev-vdW-DF2": 0.28, "RPBE": 0.33, "ωB97M-V": 0.39}, {"member": "fluorinated α-Al₂O₃(0001), with 15.3 F per nm²", "note": "F* + In(CH₃)₃ → CH₃* + InF(CH₃)₂. Its own record lists a doubt.", "r²SCAN+rVV10": 1.64, "HSE06-D3(BJ)": 1.58, "rev-vdW-DF2": 1.53, "RPBE": 1.7, "ωB97M-V": 1.65}, {"member": "α-AlF₃(01-12) at its fivefold site", "note": "F* + In(CH₃)₃ → CH₃* + InF(CH₃)₂.", "r²SCAN+rVV10": 1.51, "HSE06-D3(BJ)": 1.54, "rev-vdW-DF2": 1.39, "RPBE": 1.5, "ωB97M-V": 1.53}, {"member": "α-AlF₃(01-12) at its sixfold site", "note": "F* + In(CH₃)₃ → CH₃* + InF(CH₃)₂. Its own record lists a doubt.", "r²SCAN+rVV10": 0.79, "HSE06-D3(BJ)": 0.79, "rev-vdW-DF2": 0.67, "RPBE": 0.72, "ωB97M-V": 0.81}, {"member": "α-AlF₃(01-12) with one added AlF₃ unit", "note": "F* + In(CH₃)₃ → CH₃* + InF(CH₃)₂. Its own record lists a doubt.", "r²SCAN+rVV10": 0.48, "HSE06-D3(BJ)": 0.49, "rev-vdW-DF2": 0.39, "RPBE": 0.37, "ωB97M-V": 0.51}, {"member": "α-cristobalite SiO₂(101) with 4.9 F per nm²", "note": "F* + In(CH₃)₃ → CH₃* + InF(CH₃)₂.", "r²SCAN+rVV10": 0.05, "HSE06-D3(BJ)": 0.05, "rev-vdW-DF2": -0.05, "RPBE": 0.01, "ωB97M-V": 0.09}, {"member": "β-Si₃N₄(0001) with 6.0 F and 6.0 NH per nm²", "note": "F* + In(CH₃)₃ → CH₃* + InF(CH₃)₂. Its own record lists a doubt.", "r²SCAN+rVV10": 0.41, "CCSD(T) on a cluster": 0.48, "HSE06-D3(BJ)": 0.37, "rev-vdW-DF2": 0.3, "RPBE": 0.44, "ωB97M-V": 0.43}, {"member": "β-ZrF₄(-111)", "note": "F* + In(CH₃)₃ → CH₃* + InF(CH₃)₂. Its own record lists a doubt.", "r²SCAN+rVV10": 1.12, "HSE06-D3(BJ)": 1.16, "rev-vdW-DF2": 1.13, "RPBE": 1.19, "ωB97M-V": 1.19}, {"member": "β-ZrF₄(100)", "note": "F* + In(CH₃)₃ → CH₃* + InF(CH₃)₂. Its own record lists a doubt.", "r²SCAN+rVV10": 1.03, "HSE06-D3(BJ)": 1.04, "rev-vdW-DF2": 1.06, "RPBE": 1.17, "ωB97M-V": 1.1}], "agreement": {"margin": 0.03, "all methods but RPBE and CCSD(T) on a cluster": {"on_each_member's_sign": {"agree": 21, "disagree": 1, "too_close_to_tell": 2}, "on_each_pair's_order": {"agree": 252, "disagree": 6, "too_close_to_tell": 18}}, "all methods": {"on_each_member's_sign": {"agree": 21, "disagree": 1, "too_close_to_tell": 2}, "on_each_pair's_order": {"agree": 244, "disagree": 11, "too_close_to_tell": 21}}, "HSE06-D3(BJ) against r²SCAN+rVV10": {"on_each_member's_sign": {"agree": 23, "disagree": 0, "too_close_to_tell": 1}, "on_each_pair's_order": {"agree": 255, "disagree": 4, "too_close_to_tell": 17}, "mean_difference": 0.0167, "mean_absolute_difference_as_percent_of_the_mean_size": 4.6, "mean_absolute_difference_in_changes_between_members_as_percent_of_their_mean_size": 10.1}, "rev-vdW-DF2 against r²SCAN+rVV10": {"on_each_member's_sign": {"agree": 22, "disagree": 1, "too_close_to_tell": 1}, "on_each_pair's_order": {"agree": 253, "disagree": 4, "too_close_to_tell": 19}, "mean_difference": -0.0658, "mean_absolute_difference_as_percent_of_the_mean_size": 9.2, "mean_absolute_difference_in_changes_between_members_as_percent_of_their_mean_size": 12.9}, "ωB97M-V against r²SCAN+rVV10": {"on_each_member's_sign": {"agree": 21, "disagree": 0}, "on_each_pair's_order": {"agree": 198, "disagree": 1, "too_close_to_tell": 11}, "mean_difference": 0.0319, "mean_absolute_difference_as_percent_of_the_mean_size": 4.1, "mean_absolute_difference_in_changes_between_members_as_percent_of_their_mean_size": 4.3}, "RPBE against r²SCAN+rVV10": {"on_each_member's_sign": {"agree": 22, "disagree": 0, "too_close_to_tell": 2}, "on_each_pair's_order": {"agree": 248, "disagree": 8, "too_close_to_tell": 20}, "mean_difference": 0.0279, "mean_absolute_difference_as_percent_of_the_mean_size": 11.2, "mean_absolute_difference_in_changes_between_members_as_percent_of_their_mean_size": 24.1}, "CCSD(T) on a cluster against r²SCAN+rVV10": {"on_each_member's_sign": {"agree": 2, "disagree": 0}, "on_each_pair's_order": {"agree": 1, "disagree": 0}, "mean_difference": 0.1, "mean_absolute_difference_as_percent_of_the_mean_size": 40.0, "mean_absolute_difference_in_changes_between_members_as_percent_of_their_mean_size": 18.8}}}, {"quantity": "the adsorption energy, in eV", "methods_and_checks": [{"for": ["HfF₄(100)", "LaF₃(0001)", "LiF(100)", "MgF₂(110)", "ScF₃(100) at its fivefold site", "amorphous AlOF", "amorphous Al₂O₃ with 7.2 F per nm²", "amorphous HfF₄", "amorphous HfO₂ with 6.7 F per nm²", "fluorinated bixbyite In₂O₃(111), with 3.4 F per nm²", "fluorinated monoclinic HfO₂(-111), with 18.3 F per nm²", "fluorinated monoclinic ZrO₂(-111), with 18.0 F per nm²", "fluorinated wurtzite ZnO(10-10), with 11.9 F per nm²", "fluorinated α-Al₂O₃(0001), with 10.2 F per nm²", "fluorinated α-Al₂O₃(0001), with 15.3 F per nm²", "α-AlF₃(01-12) at its fivefold site", "α-AlF₃(01-12) at its sixfold site", "α-AlF₃(01-12) with one added AlF₃ unit", "α-cristobalite SiO₂(101) with 4.9 F per nm²", "β-ZrF₄(-111)", "β-ZrF₄(100)"], "about": "A model of a step in thermal atomic layer etching. Materials and reagents are varied systematically, so this pair needn't be a known or workable etch. A star marks what is bound to the surface. Each gas is the one written molecule, though some would condense or form dimers, as those of Al and Ga do strongly. Plane-wave PAW DFT on slabs in the DFT code, with no zero-point terms. A learned potential proposed the structures, r²SCAN+rVV10 converged them, and any other method is a single point on those. This sort missed our check against the temperatures at which chlorosilanes begin to exchange Cl for F on fluoride powders, which tests only an order. Over 14 cases, the path's highest point over the free reagent in r²SCAN+rVV10 put 16 of 22 like pairs (73%) in the measured order, where the mark was 75% and chance gives 50%. No other reagent or sort of surface was tested. Si(CH₃)₄, which doesn't react, lay above SiCl₄ on 5 of the 5 fluorides that have both values, where the mark was 5 of 6. No single step's measured barrier was found. RPBE has no dispersion term, so can put a state that dispersion binds, as it does a large adsorbed molecule, far too high. The methods' agreement is therefore also counted without it. A search with twice the effort and another seed led DFT to a highest saddle or a product over 0.1 eV lower in 8 of 28 repeated cases (by up to 1.19 eV), and to another sort of outcome in 3. On bare oxides alone, it found a lower one in 4 of 7. "}, {"for": ["amorphous SiO₂ with 4.1 F per nm²", "β-Si₃N₄(0001) with 6.0 F and 6.0 NH per nm²"], "about": "A model of a step in thermal atomic layer etching. Materials and reagents are varied systematically, so this pair needn't be a known or workable etch. A star marks what is bound to the surface. Each gas is the one written molecule, though some would condense or form dimers, as those of Al and Ga do strongly. Plane-wave PAW DFT on slabs in the DFT code, with no zero-point terms. A learned potential proposed the structures, r²SCAN+rVV10 converged them, and any other method is a single point on those. This sort missed our check against the temperatures at which chlorosilanes begin to exchange Cl for F on fluoride powders, which tests only an order. Over 14 cases, the path's highest point over the free reagent in r²SCAN+rVV10 put 16 of 22 like pairs (73%) in the measured order, where the mark was 75% and chance gives 50%. No other reagent or sort of surface was tested. Si(CH₃)₄, which doesn't react, lay above SiCl₄ on 5 of the 5 fluorides that have both values, where the mark was 5 of 6. No single step's measured barrier was found. RPBE has no dispersion term, so can put a state that dispersion binds, as it does a large adsorbed molecule, far too high. The methods' agreement is therefore also counted without it. A value “on a cluster” is a hybrid's on the slab, corrected to the named method on a cluster that is cut from it, and so isn't independent of that hybrid's. A search with twice the effort and another seed led DFT to a highest saddle or a product over 0.1 eV lower in 8 of 28 repeated cases (by up to 1.19 eV), and to another sort of outcome in 3. On bare oxides alone, it found a lower one in 4 of 7. "}], "members": [{"member": "HfF₄(100)", "note": "F* + In(CH₃)₃ → CH₃* + InF(CH₃)₂. The gas is bound as an adduct, by its In to the surface's F. Its own record lists a doubt.", "r²SCAN+rVV10": -1.39, "HSE06-D3(BJ)": -1.24, "rev-vdW-DF2": -1.05, "RPBE": 0.02, "ωB97M-V": -1.31}, {"member": "LaF₃(0001)", "note": "F* + In(CH₃)₃ → CH₃* + InF(CH₃)₂. The gas is bound as an adduct, by its In to the surface's F. Its own record lists a doubt.", "r²SCAN+rVV10": -1.07, "HSE06-D3(BJ)": -1.13, "rev-vdW-DF2": -0.79, "RPBE": 0.19, "ωB97M-V": -1.07}, {"member": "LiF(100)", "note": "F* + In(CH₃)₃ → CH₃* + InF(CH₃)₂. The gas is bound as an adduct, by its In to the surface's F. Once the gas had left, the ligand moved to another atom. Its own record lists a doubt.", "r²SCAN+rVV10": -0.79, "HSE06-D3(BJ)": -0.98, "rev-vdW-DF2": -0.56, "RPBE": 0.24, "ωB97M-V": -0.73}, {"member": "MgF₂(110)", "note": "F* + In(CH₃)₃ → CH₃* + InF(CH₃)₂. Once the gas had left, the ligand moved to another atom. Its own record lists a doubt.", "r²SCAN+rVV10": -1.28, "HSE06-D3(BJ)": -1.17, "rev-vdW-DF2": -0.87, "RPBE": 0.31, "ωB97M-V": -1.18}, {"member": "ScF₃(100) at its fivefold site", "note": "F* + In(CH₃)₃ → CH₃* + InF(CH₃)₂. The gas is bound as an adduct, by its In to the surface's F. Its own record lists a doubt.", "r²SCAN+rVV10": -1.66, "HSE06-D3(BJ)": -1.48, "rev-vdW-DF2": -1.21, "RPBE": -0.1, "ωB97M-V": -1.58}, {"member": "amorphous AlOF", "note": "F* + In(CH₃)₃ → CH₃* + InF(CH₃)₂. The gas is bound as an adduct, by its In to the surface's F. Its starting surface lies 0.2 eV above its lowest form. Its own record lists a doubt.", "r²SCAN+rVV10": -1.56, "HSE06-D3(BJ)": -1.53, "rev-vdW-DF2": -1.32, "RPBE": -0.36, "ωB97M-V": -1.42}, {"member": "amorphous Al₂O₃ with 7.2 F per nm²", "note": "No reliable value was found."}, {"member": "amorphous HfF₄", "note": "F* + In(CH₃)₃ → CH₃* + InF(CH₃)₂. The gas is bound as an adduct, by its In to the surface's F. Its own record lists a doubt.", "r²SCAN+rVV10": -1.27, "HSE06-D3(BJ)": -1.15, "rev-vdW-DF2": -0.96, "RPBE": 0.01, "ωB97M-V": -1.16}, {"member": "amorphous HfO₂ with 6.7 F per nm²", "note": "F* + In(CH₃)₃ → CH₃* + InF(CH₃)₂. The gas is bound as an adduct, by its In to the surface's O. Once the gas had left, the ligand moved to another atom. The whole face can rebuild to a lower form. Its starting surface lies 0.2 eV above its lowest form. Its own record lists a doubt.", "r²SCAN+rVV10": -1.3, "HSE06-D3(BJ)": -1.38, "rev-vdW-DF2": -0.95, "RPBE": 0.36, "ωB97M-V": -1.31}, {"member": "amorphous SiO₂ with 4.1 F per nm²", "note": "F* + In(CH₃)₃ → CH₃* + InF(CH₃)₂. It's on the prepared surface, which can rebuild to a lower form. Its own record lists a doubt.", "r²SCAN+rVV10": -0.71, "CCSD(T) on a cluster": -0.7, "HSE06-D3(BJ)": -0.74, "rev-vdW-DF2": -0.56, "RPBE": 0.31, "ωB97M-V": -0.71}, {"member": "fluorinated bixbyite In₂O₃(111), with 3.4 F per nm²", "note": "F* + In(CH₃)₃ → CH₃* + InF(CH₃)₂. The gas is bound as an adduct, by its In to the surface's F. Its own record lists a doubt.", "r²SCAN+rVV10": -1.24, "HSE06-D3(BJ)": -1.24, "rev-vdW-DF2": -0.91, "RPBE": 0.21}, {"member": "fluorinated monoclinic HfO₂(-111), with 18.3 F per nm²", "note": "No reliable value was found."}, {"member": "fluorinated monoclinic ZrO₂(-111), with 18.0 F per nm²", "note": "No reliable value was found."}, {"member": "fluorinated wurtzite ZnO(10-10), with 11.9 F per nm²", "note": "F* + In(CH₃)₃ → CH₃* + InF(CH₃)₂. The gas is bound as an adduct, by its In to the surface's F. A ligand has all but passed to the surface. It's on the prepared surface, which can rebuild to a lower form. Its own record lists a doubt. In the adsorbed complex, from which the barrier counts, a CH₃ is on Zn135, which has moved 2.1 Å from its site and let go of O119. ", "r²SCAN+rVV10": -1.46, "HSE06-D3(BJ)": -1.24, "rev-vdW-DF2": -1.22, "RPBE": -0.28}, {"member": "fluorinated α-Al₂O₃(0001), with 10.2 F per nm²", "note": "F* + In(CH₃)₃ → CH₃* + InF(CH₃)₂. The gas is bound as an adduct, by its In to the surface's F. It's on the prepared surface, which can rebuild to a lower form. Its own record lists a doubt.", "r²SCAN+rVV10": -1.4, "HSE06-D3(BJ)": -1.34, "rev-vdW-DF2": -1.14, "RPBE": -0.28, "ωB97M-V": -1.29}, {"member": "fluorinated α-Al₂O₃(0001), with 15.3 F per nm²", "note": "F* + In(CH₃)₃ → CH₃* + InF(CH₃)₂. Its own record lists a doubt.", "r²SCAN+rVV10": -0.45, "HSE06-D3(BJ)": -0.55, "rev-vdW-DF2": -0.36, "RPBE": 0.26, "ωB97M-V": -0.46}, {"member": "α-AlF₃(01-12) at its fivefold site", "note": "F* + In(CH₃)₃ → CH₃* + InF(CH₃)₂. The gas is bound as an adduct, by its In to the surface's F.", "r²SCAN+rVV10": -1.9, "HSE06-D3(BJ)": -1.73, "rev-vdW-DF2": -1.59, "RPBE": -0.56, "ωB97M-V": -1.77}, {"member": "α-AlF₃(01-12) at its sixfold site", "note": "F* + In(CH₃)₃ → CH₃* + InF(CH₃)₂. The gas is bound as an adduct, by its In to the surface's F. A ligand has all but passed to the surface. Its own record lists a doubt.", "r²SCAN+rVV10": -1.88, "HSE06-D3(BJ)": -1.73, "rev-vdW-DF2": -1.58, "RPBE": -0.58, "ωB97M-V": -1.75}, {"member": "α-AlF₃(01-12) with one added AlF₃ unit", "note": "F* + In(CH₃)₃ → CH₃* + InF(CH₃)₂. The gas is bound as an adduct, by its In to the surface's F. Its own record lists a doubt.", "r²SCAN+rVV10": -1.88, "HSE06-D3(BJ)": -1.71, "rev-vdW-DF2": -1.55, "RPBE": -0.49, "ωB97M-V": -1.74}, {"member": "α-cristobalite SiO₂(101) with 4.9 F per nm²", "note": "F* + In(CH₃)₃ → CH₃* + InF(CH₃)₂.", "r²SCAN+rVV10": -0.49, "HSE06-D3(BJ)": -0.49, "rev-vdW-DF2": -0.36, "RPBE": 0.27, "ωB97M-V": -0.49}, {"member": "β-Si₃N₄(0001) with 6.0 F and 6.0 NH per nm²", "note": "F* + In(CH₃)₃ → CH₃* + InF(CH₃)₂. The gas is bound as an adduct, by its In to the surface's F. Its own record lists a doubt.", "r²SCAN+rVV10": -0.58, "CCSD(T) on a cluster": -0.59, "HSE06-D3(BJ)": -0.64, "rev-vdW-DF2": -0.46, "RPBE": 0.2, "ωB97M-V": -0.6}, {"member": "β-ZrF₄(-111)", "note": "F* + In(CH₃)₃ → CH₃* + InF(CH₃)₂. The gas is bound as an adduct, by its In to the surface's F. A ligand has all but passed to the surface. Its own record lists a doubt.", "r²SCAN+rVV10": -0.92, "HSE06-D3(BJ)": -0.87, "rev-vdW-DF2": -0.65, "RPBE": 0.56, "ωB97M-V": -0.78}, {"member": "β-ZrF₄(100)", "note": "F* + In(CH₃)₃ → CH₃* + InF(CH₃)₂. The gas is bound as an adduct, by its In to the surface's F. Its own record lists a doubt.", "r²SCAN+rVV10": -1.24, "HSE06-D3(BJ)": -1.1, "rev-vdW-DF2": -0.9, "RPBE": 0.16, "ωB97M-V": -1.13}], "agreement": {"margin": 0.03, "all methods but RPBE and CCSD(T) on a cluster": {"on_each_member's_sign": {"agree": 20, "disagree": 0}, "on_each_pair's_order": {"agree": 164, "disagree": 9, "too_close_to_tell": 17}}, "all methods": {"on_each_member's_sign": {"agree": 7, "disagree": 11, "too_close_to_tell": 2}, "on_each_pair's_order": {"agree": 134, "disagree": 36, "too_close_to_tell": 20}}, "HSE06-D3(BJ) against r²SCAN+rVV10": {"on_each_member's_sign": {"agree": 20, "disagree": 0}, "on_each_pair's_order": {"agree": 167, "disagree": 8, "too_close_to_tell": 15}, "mean_difference": 0.0515, "mean_absolute_difference_as_percent_of_the_mean_size": 8.5, "mean_absolute_difference_in_changes_between_members_as_percent_of_their_mean_size": 25.1}, "rev-vdW-DF2 against r²SCAN+rVV10": {"on_each_member's_sign": {"agree": 20, "disagree": 0}, "on_each_pair's_order": {"agree": 174, "disagree": 2, "too_close_to_tell": 14}, "mean_difference": 0.274, "mean_absolute_difference_as_percent_of_the_mean_size": 22.4, "mean_absolute_difference_in_changes_between_members_as_percent_of_their_mean_size": 20.7}, "ωB97M-V against r²SCAN+rVV10": {"on_each_member's_sign": {"agree": 18, "disagree": 0}, "on_each_pair's_order": {"agree": 141, "disagree": 0, "too_close_to_tell": 12}, "mean_difference": 0.0717, "mean_absolute_difference_as_percent_of_the_mean_size": 6.3, "mean_absolute_difference_in_changes_between_members_as_percent_of_their_mean_size": 12.5}, "RPBE against r²SCAN+rVV10": {"on_each_member's_sign": {"agree": 7, "disagree": 11, "too_close_to_tell": 2}, "on_each_pair's_order": {"agree": 142, "disagree": 27, "too_close_to_tell": 21}, "mean_difference": 1.25, "mean_absolute_difference_as_percent_of_the_mean_size": 101.8, "mean_absolute_difference_in_changes_between_members_as_percent_of_their_mean_size": 60.1}, "CCSD(T) on a cluster against r²SCAN+rVV10": {"on_each_member's_sign": {"agree": 2, "disagree": 0}, "on_each_pair's_order": {"agree": 1, "disagree": 0}, "mean_difference": 0.0, "mean_absolute_difference_as_percent_of_the_mean_size": 1.6, "mean_absolute_difference_in_changes_between_members_as_percent_of_their_mean_size": 15.4}}}]}